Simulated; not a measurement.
{"property": "migration barrier of a dopant or an impurity", "host": "In2O3", "host_structure": "bixbyite", "guest": "Sb", "defect": "interstitial Sb", "charge": 3, "unpaired_electrons": 0, "choice_of_charge": "A rough first look in r²SCAN tried the charges +5, +3, +1 and −1, and set aside −1, for which it had no lowest form that held its carriers. This one was taken as the lowest of the rest over part of the gap. It needn't be the stable one at a given Fermi level.", "definition": "The highest point of the lowest path that was found on which the guest can travel without end in at least one direction, counted from the defect's lowest form (a form is a relaxed local minimum), at a fixed charge and spin. As for diffusion in equilibrium, the path needn't pass through that form, though a guest that starts there has to get out of it first. The guest may take a host atom's site while that atom stays beside it (within 3.3 Å for the lowest form, unless the path has a lower one, and about 4.7 Å on the way, or 0.3 Å more in the larger cell). It leaves out the energy to form the defect, and any trapping at others.", "method": "Plane-wave PAW DFT in our DFT code, on the host's r²SCAN lattice, with the supercell fixed and all atoms free. Forms were relaxed from many starts and joined by climbing-image elastic bands, in r²SCAN at 420 eV, in 80 sites with one mean-value k-point. The search then went on from its low forms and hops in 320 sites with one mean-value k-point. In all it took 192 relaxations and 131 bands in r²SCAN. r²SCAN's barrier is from single points on the deciding structures, at 520 eV with 2×2×2 k-points. HSE06's adds to each of those the change from r²SCAN to HSE06 in the 80-site cell, where both relaxed the forms and the bands. HSE06 had no search of its own. The barrier has no spin polarisation. Single points at 420 eV, with the searches' k-points, then tested the lowest form and the highest saddle against r²SCAN's triplet and, if that lay under 2.5 eV above, against a start with opposite spins. Warnings about magnetism can come from those. A charged cell has a uniform background, and no correction, which would nearly cancel in a barrier. There is no zero-point, thermal, spin–orbit or added dispersion term.", "known_errors": "Against measured barriers of interstitials, r²SCAN missed 13 in covalent semiconductors, mostly silicon, by 0.11 eV on average (at worst 0.75 too low); 5 of H, Li and He in TiO₂, SnO₂ and In₂O₃ by 0.42 eV on average (at worst 1.15 too low); and 10 loosely measured ones, most in nitrides, by 0.43 eV on average (at worst 1.15 too low). HSE06 did about as well. None was of a halogen or in HfO₂, ZrO₂ or Al₂O₃, and a measured barrier can include trapping or be along a harder direction. The search can miss a lower form or path. A second one, with other random starts and twice the effort, moved 3 of 97 barriers by over 0.1 eV. VASP, on the same structures, came within 0.02 eV of 18 r²SCAN barriers of closed-shell defects in hosts with a gap, on average, and 0.11 at worst.", "doubts": ["Some of these results are doubtful; see the notes after them."], "migration_barrier_eV": {"r2SCAN": 1.33, "HSE06": 1.27}, "r2SCAN_barrier_is_for_travel": "in all three dimensions", "directions": {"about": "These are r²SCAN's as relaxed, and those by extent count from form A. Directions and planes are in the conventional cell, and stand for their equivalents, which together may span more dimensions than one path does. All but the lowest had a lighter search, and so are upper bounds.", "r2SCAN_barriers_by_extent_of_travel_eV": {"in all three dimensions": 1.33}, "if_it_never_rests_on_a_host_site": {"r2SCAN_barrier_eV": 1.64, "from_a_form_whose_r2SCAN_energy_is_eV": 0.18, "which_is": "Sb between the sites. Nearest to the guest are 3 O at 1.98 to 2.00 Å."}}, "path": {"about": "Structures and energies here are r²SCAN's as relaxed, before the final single points, and energies count from form A. A letter stands for all of a form's copies by symmetry, and a hop may be taken either way. Up to five of the lowest forms are listed, with those on the path. Other atoms than those named may lie well off their sites.", "forms": {"A": {"r2SCAN_energy_eV": 0.0, "is": "Sb 0.6 Å from a site of In, with a displaced In atom 2.9 Å from it. Nearest to the guest are 3 O at 1.98 to 2.05 Å and 1 O at 2.47 Å."}, "B": {"r2SCAN_energy_eV": 0.18, "is": "Sb between the sites. Nearest to the guest are 3 O at 1.98 to 2.00 Å."}, "C": {"r2SCAN_energy_eV": 0.2, "is": "Sb between the sites. Nearest to the guest are 3 O at 2.00 to 2.01 Å."}, "D": {"r2SCAN_energy_eV": 0.22, "is": "Sb between the sites, with a displaced In atom 2.8 Å from it. Nearest to the guest are 4 O at 1.99 to 2.10 Å."}, "E": {"r2SCAN_energy_eV": 0.26, "is": "Sb between the sites. Nearest to the guest are 3 O at 2.00 to 2.01 Å."}, "F": {"r2SCAN_energy_eV": 0.72, "is": "Sb between the sites, with a displaced In atom 2.9 Å from it. Nearest to the guest are 4 O at 2.03 to 2.08 Å."}, "G": {"r2SCAN_energy_eV": 1.02, "is": "Sb 0.4 Å from a site of In, with a displaced In atom 2.7 Å from it. Nearest to the guest are 4 O at 1.99 to 2.09 Å."}}, "hops": [{"hop": 1, "between": ["A", "G"], "largest_moves": "In by 1.9 Å and Sb by 0.6 Å", "r2SCAN_energies_along_it_eV": [0.0, 0.15, 0.71, 1.29, 1.08, 1.02]}, {"hop": 2, "between": ["A", "F"], "largest_moves": "In by 1.4 Å and Sb by 1.2 Å", "r2SCAN_energies_along_it_eV": [0.0, 0.16, 0.76, 0.87, 1.04, 0.93, 0.72]}, {"hop": 3, "between": ["C", "F"], "largest_moves": "Sb by 1.8 Å, In by 1.7 Å and In by 1.6 Å", "r2SCAN_energies_along_it_eV": [0.2, 0.21, 0.27, 0.48, 0.97, 1.33, 1.31, 1.28, 1.09, 0.72], "is_the_highest": true}], "a_sequence_of_hops_that_repeats": [1, 1, 2, 3, 3, 2], "at_the_highest_saddle": "Nearest to the guest are 3 O at 2.00 to 2.09 Å and 1 O at 2.48 Å.", "in_HSE06": "Its value is from another path than this one, which comes close in r²SCAN."}, "r2SCAN_as_relaxed_by_sites_in_the_supercell_eV": {"80": 1.29, "320": 1.33, "80, for the larger cell's form and saddle": 1.4}, "structures": {"about": "The cells are the host's r²SCAN ones. The atoms are those within 4.5 Å of the guest, in Å from it, as r²SCAN relaxed them. The saddle needn't lie beside the lowest form.", "space_group": "Ia-3 (206)", "conventional_cell_ang": [[10.157, 0.0, 0.0], [0.0, 10.157, 0.0], [0.0, 0.0, 10.157]], "supercell_ang": [[-10.157, 10.157, 10.157], [10.157, -10.157, 10.157], [10.157, 10.157, -10.157]], "lowest_form": ["Sb 0.00 0.00 0.00", "O -1.10 -0.84 1.42", "O 1.57 -1.05 0.75", "O -1.01 -1.08 -1.42", "O 1.55 1.83 0.58", "O 1.76 -0.43 -1.97", "O -0.55 1.96 -1.81", "In 1.56 1.77 -1.65", "In -2.28 -2.18 0.01", "In 0.38 -2.19 2.27", "In 2.62 0.55 2.15", "In -2.60 0.52 2.21", "O -0.61 -3.40 0.74", "In -1.83 0.58 -2.98", "O -0.94 1.62 3.02", "In 0.40 -2.00 -2.93", "In 2.93 -2.00 -0.76", "In 0.42 3.10 2.13", "O 1.36 -0.69 3.51", "O 1.35 -3.29 -1.50", "O -3.73 -0.69 0.73", "In -2.20 3.13 -0.74", "O -3.26 2.08 0.80", "O -3.31 1.66 -1.95", "O -0.99 4.01 0.77", "O -0.57 -0.62 -4.27", "O 1.81 2.09 3.42"], "highest_saddle": ["Sb 0.00 0.00 0.00", "O 0.30 -0.02 -1.98", "O 0.30 -2.01 0.12", "O -1.99 -0.57 0.26", "O 2.47 0.02 0.16", "O 0.25 2.50 -0.54", "O 0.70 0.04 2.56", "In -1.10 -1.45 2.08", "In 1.80 1.65 1.52", "In -1.06 1.82 -2.00", "In 2.00 -1.61 -1.47", "O -2.42 2.39 0.06", "O -2.36 0.25 -2.66", "O -2.13 0.17 2.97", "O 0.24 2.80 2.45", "In -0.94 -1.30 -3.43", "In -3.42 0.97 1.31", "O 0.66 -2.67 -2.65", "In -3.46 -1.21 -1.23", "O -2.09 -2.62 -2.16", "In -0.94 3.78 0.93", "O 0.25 -2.77 2.96", "O 3.11 -0.28 -2.60", "In -0.61 -3.83 -1.24", "In 1.64 -3.46 1.40", "O 3.04 -2.79 -0.16", "O 3.02 2.82 0.20", "In -0.56 1.29 3.92", "In 3.82 1.31 -1.17", "In 1.73 0.94 -3.77", "In 1.67 3.91 -1.22", "O 2.64 2.48 -2.62", "In 1.64 -1.27 3.98"]}, "notes_on_the_results": {"doubts": ["In r²SCAN a form with the displaced host atom further from the guest, or the host further rearranged, lies up to 0.4 eV below the lowest compact form. It isn't the zero here, so the barrier may be too low by that much, or the defect may break up before it travels."]}, "warnings_in_any_run_including_those_set_aside": {"cutoff_below_recommended": "The cutoff of 420 eV is below the recommended 500 eV.", "neb_end_point": "The last end point has a residual force of 0.217 eV/Å, so the barrier from this end point is underestimated.", "lost_moment": "An atom or the cell lost its initial magnetic moment."}, "run_times": ["a first look at one charge, with several r²SCAN relaxations side by side, in our DFT code (81 atoms): 182 s on 16 vCPUs (AMD EPYC).", "a stretch of the search, which is many r²SCAN relaxations and elastic bands, in our DFT code, 2 runs (81 atoms): 5,440 to 6,178 s each on 16 vCPUs (AMD EPYC).", "r²SCAN single point, in our DFT code, 2 runs (81 atoms): 17 to 25 s each on 16 vCPUs (AMD EPYC).", "a stretch of the search, which is many r²SCAN relaxations and elastic bands, in our DFT code, 4 runs (321 atoms): 3,318 to 6,495 s each on 32 vCPUs (AMD EPYC).", "r²SCAN single point, at the higher cutoff and on the finer mesh, in our DFT code, 7 runs (321 atoms): 378 to 595 s each on 16 vCPUs (AMD EPYC, Intel Xeon).", "relaxations in r²SCAN and then in HSE06, in our DFT code, 3 runs (81 atoms): 73 to 104 s each on 16 vCPUs (AMD EPYC).", "elastic bands in r²SCAN and then in HSE06, with their ends' relaxations, in our DFT code, 4 runs (81 atoms): 314 to 678 s each on 16 vCPUs (AMD EPYC).", "HSE06 single point, in our DFT code (81 atoms): 44 s on 16 vCPUs (AMD EPYC).", "r²SCAN single points that test a closed shell against spin-polarised states, in our DFT code (321 atoms): 601 s on 32 vCPUs (AMD EPYC).", "r²SCAN and HSE06 single points that test a closed shell against spin-polarised states, in our DFT code, 2 runs (81 atoms): 275 to 369 s each on 16 vCPUs (AMD EPYC)."]}